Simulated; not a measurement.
{"material": "Hf0.5Zr0.5O2 with Sc on 12.5% of the cation sites and compensating vacancies on 3.12% of the O sites, stress-free", "wanted": "its permittivity, stiffness and piezoelectric constants", "series": ["Hf0.5Zr0.5O2 with 4 X on cation sites and 2 anion vacancies, in a cell of 32 formula units, stress-free: the element X changes", "Hf0.5Zr0.5O2 with 2n Sc on cation sites and n anion vacancies, in a cell of 32 formula units, stress-free: the number n changes", "Fluorite oxides with 4 Sc on cation sites and 2 anion vacancies, in a cell of 32 formula units, stress-free: the host changes"], "method": "Plane-wave PAW DFT in our DFT code, at 0 K, in a neutral periodic cell of 32 formula units, Hf14Zr14Sc4O62, with a smooth cutoff centred at 570 eV (510 in HSE06). Structures were searched with the learned potential PET-MAD, and relaxed on the forces of r²SCAN+rVV10. The cations are in one fixed quasi-random arrangement. Vacancies and guest anions are on the lowest sites that a search of each stress-free phase found. The search for the tetragonal phase leans against forms in which Hf and Zr lose their eighth bond, so such a form can lie lower. The cell's edges are relaxed and its angles held, but for the monoclinic one. Values in r²SCAN, PBEsol, LDA and HSE06 are each relaxed again in that functional, on its own lattice. Gaps are between the last filled and the first empty level on four k-points that include Γ, after a search for lower electronic states. Optical permittivities and Born charges are by perturbation theory, on k-points that our DFT code refines. The ions' harmonic response, the stiffness and the Berry phases are by finite differences on the k-point (¼, ¼, ¼), and in HSE06 on those four points.", "definitions": "Permittivities are relative and at fixed strain, stiffnesses are at fixed field, and piezoelectric constants are the proper ones. All are those of one domain, with no part from moving walls, hopping defects or a change of phase. Axes 1, 2 and 3 are x, y and z, which lie along or near each cell's a, b and c. In the polar phase a is the long axis, and c points along the polarisation as counted from the fluorite structure. The tetragonal phase has a cell like the fluorite's, and its fourfold axis is that of its largest shift, which is usually a. d33f is along c, with the plane across it clamped. A mean is a third of the trace. The effective polar frequency is that at which one vibration with all the Born charges' strength would give the ions' part of the permittivity. The shifts are means along axis 3, for a field or a strain along it, and linearity is tested only there. Coordinations are Hoppe's effective ones.", "known_errors": ["Mean errors of r²SCAN+rVV10 against measurements at room temperature, with marks that were set beforehand: monoclinic and polar fluorites' static permittivity, 17% on 4 values (mark 25%); bulk yttria-stabilised zirconia's static permittivity, 21% on 4 values (mark 20%) and 44% on 1 change with doping, which misses; doped tetragonal and cubic films' static permittivity, 41% on 6 values (mark 25%), which misses; yttria-stabilised zirconia's optical permittivity, 9% on 1 value (mark 10%).", "For HfO2 and its alloys alone, the sizes were off by these amounts: static permittivity −31 to +145% (8 values).", "For ZrO2 and its alloys alone, the sizes were off by these amounts: static permittivity −11 to +27% (6 values); optical permittivity +9% (1 value).", "Laboratories differ by up to about half on these permittivities. Stiffnesses, piezoelectric constants, strained films and uncompensated vacancies weren't checked against measurements.", "Against denser k-meshes, in one or two doped cells, the semilocal permittivities, stiffnesses and e33 moved by 0.2% at most, and the shears' e by under 2%, but the one k-point splits tetragonal HfO2's two equal principal values by up to 6%.", "In 16 polar cells VASP, along our DFT code's patterns of shifts, differed on average by 2.9% in the ions' part of ε33, 3.7% in e33 and 0.6% in C33.", "In 3 doped hafnias, the standard deviation between two or three quasi-random arrangements was 0 to 2% in the monoclinic phase's mean static permittivity, 1 to 5% in the polar one's, 18 to 39% in the tetragonal one's and 7 to 43% in e33.", "In 5 doped zirconias, the standard deviation between two or three quasi-random arrangements was 0 to 1% in the monoclinic phase's mean static permittivity, 1 to 10% in the polar one's, 2 to 7% in the tetragonal one's and 3 to 32% in e33."], "doubts": ["Some of these results are doubtful; see the notes after them."], "phases": {"polar orthorhombic (Pca2₁)": {"mean_static_permittivity": {"r²SCAN+rVV10": 28.8, "r²SCAN": 27.1, "PBEsol": 29.1, "LDA": 28.1, "HSE06": 25.4}, "static_permittivity_11_22_33": {"r²SCAN+rVV10": [20.3, 25.1, 41.0], "r²SCAN": [20.5, 25.5, 35.4], "PBEsol": [21.5, 26.7, 39.2], "LDA": [21.6, 27.1, 35.7], "HSE06": [19.6, 24.3, 32.3]}, "mean_optical_permittivity": {"r²SCAN+rVV10": 4.8, "r²SCAN": 4.78, "PBEsol": 5.23, "LDA": 5.24, "HSE06": 4.45}, "e33_C_per_m2": {"r²SCAN+rVV10": -0.05, "r²SCAN": -0.42, "PBEsol": -0.34, "LDA": -0.12, "HSE06": -0.46}, "e31_C_per_m2": {"r²SCAN+rVV10": 1.52, "r²SCAN": -0.09, "PBEsol": 0.85, "LDA": 0.89, "HSE06": -0.39}, "e32_C_per_m2": {"r²SCAN+rVV10": -1.46, "r²SCAN": -1.37, "PBEsol": -1.3, "LDA": -0.95, "HSE06": -1.18}, "e15_C_per_m2": {"r²SCAN+rVV10": 0.14, "r²SCAN": 0.0, "PBEsol": 0.08, "LDA": 0.36, "HSE06": -0.04}, "e24_C_per_m2": {"r²SCAN+rVV10": 0.9, "r²SCAN": 0.74, "PBEsol": 0.85, "LDA": 1.04, "HSE06": 0.62}, "d33_pm_per_V": {"r²SCAN+rVV10": 0.6, "r²SCAN": 0.0, "PBEsol": -0.3, "LDA": -0.2, "HSE06": -0.1}, "d31_pm_per_V": {"r²SCAN+rVV10": 9.9, "r²SCAN": 1.5, "PBEsol": 5.9, "LDA": 4.6, "HSE06": 0.0}, "d32_pm_per_V": {"r²SCAN+rVV10": -7.6, "r²SCAN": -4.1, "PBEsol": -5.4, "LDA": -4.1, "HSE06": -3.0}, "d15_pm_per_V": {"r²SCAN+rVV10": 3.1, "r²SCAN": 0.1, "PBEsol": 1.7, "LDA": 6.3, "HSE06": -0.8}, "d24_pm_per_V": {"r²SCAN+rVV10": 16.0, "r²SCAN": 11.1, "PBEsol": 14.6, "LDA": 16.0, "HSE06": 8.6}, "d33f_pm_per_V": {"r²SCAN+rVV10": 0.17, "r²SCAN": -0.98, "PBEsol": -0.71, "LDA": -0.26, "HSE06": -1.09}, "C11_C22_C33_GPa": {"r²SCAN+rVV10": [310, 399, 406], "r²SCAN": [321, 390, 402], "PBEsol": [313, 379, 389], "LDA": [360, 420, 423], "HSE06": [320, 397, 408]}, "C23_C13_C12_GPa": {"r²SCAN+rVV10": [136, 99, 144], "r²SCAN": [130, 99, 131], "PBEsol": [131, 104, 137], "LDA": [144, 119, 149], "HSE06": [129, 93, 124]}, "C44_C55_C66_GPa": {"r²SCAN+rVV10": [65, 58, 89], "r²SCAN": [69, 55, 90], "PBEsol": [63, 56, 86], "LDA": [67, 57, 92], "HSE06": [74, 54, 91]}, "Hill_bulk_and_shear_moduli_GPa": {"r²SCAN+rVV10": [204, 85], "r²SCAN": [202, 88], "PBEsol": [200, 83], "LDA": [224, 90], "HSE06": [199, 90]}, "gap_eV": {"r²SCAN+rVV10": 4.1, "r²SCAN": 4.12, "PBEsol": 3.65, "LDA": 3.69, "HSE06": 5.29}, "lattice_constants_A": {"r²SCAN+rVV10": [5.216, 5.044, 5.083], "r²SCAN": [5.235, 5.054, 5.096], "PBEsol": [5.209, 5.038, 5.076], "LDA": [5.142, 5.006, 5.033], "HSE06": [5.227, 5.048, 5.089]}, "what_explains_them_in_r²SCAN+rVV10": {"volume_per_cation_site_A3": 33.43, "density_g_per_cm3": 7.68, "by_element": {"Sc": {"coordination": 6.2, "bond_A": 2.135, "bader_charge_e": 2.12, "mean_born_charge_e": 3.93, "shift_against_O_pm_per_MV_per_cm": 2.02, "shift_against_O_pm_per_percent_of_strain": -0.2}, "Hf": {"coordination": 6.6, "bond_A": 2.126, "bader_charge_e": 2.72, "mean_born_charge_e": 5.19, "shift_against_O_pm_per_MV_per_cm": 1.39, "shift_against_O_pm_per_percent_of_strain": -0.28}, "Zr": {"coordination": 6.5, "bond_A": 2.138, "bader_charge_e": 2.68, "mean_born_charge_e": 5.29, "shift_against_O_pm_per_MV_per_cm": 2.03, "shift_against_O_pm_per_percent_of_strain": -0.12}, "O": {"coordination": 3.4, "bond_A": 2.133, "bader_charge_e": -1.36, "mean_born_charge_e": -2.62}}, "largest_shear_stress_that_the_held_shape_leaves_GPa": 0.6, "anions'_mean_polar_shift_A": 0.218, "vacancies'_and_guest_anions'_sites": [{"what": "anion vacancy", "bonded_sites": ["Hf", "Sc", "Zr"], "nearest_dopant_A": 2.0, "nearest_vacancy_A": 5.8}, {"what": "anion vacancy", "bonded_sites": ["Sc", "Zr", "Zr"], "nearest_dopant_A": 2.2, "nearest_vacancy_A": 5.8}], "effective_polar_frequency_per_cm": 264, "ions'_part_of_the_permittivity_33": {"linear": 36.2, "between fields of ±1 MV/cm": 37.9}, "with_the_ions_clamped": {"e33_C_per_m2": 0.5, "C33_GPa": 444}, "ions'_part_of_e33_C_per_m2": {"linear": -0.55, "between strains of ±0.5%": -0.52}}}, "tetragonal (P4₂/nmc)": {"mean_static_permittivity": {"r²SCAN+rVV10": 41.0, "r²SCAN": 32.6, "PBEsol": 44.0, "LDA": 35.8, "HSE06": 47.8}, "static_permittivity's_principal_values": {"r²SCAN+rVV10": [20.1, 48.8, 54.2], "r²SCAN": [21.5, 30.9, 45.3], "PBEsol": [21.6, 51.1, 59.3], "LDA": [22.0, 40.2, 45.2], "HSE06": [20.2, 50.7, 72.6]}, "mean_optical_permittivity": {"r²SCAN+rVV10": 4.87, "r²SCAN": 4.81, "PBEsol": 5.31, "LDA": 5.34, "HSE06": 4.52}, "Hill_bulk_and_shear_moduli_GPa": {"r²SCAN+rVV10": [189, 75]}, "gap_eV": {"r²SCAN+rVV10": 4.56, "r²SCAN": 4.51, "PBEsol": 4.04, "LDA": 3.98, "HSE06": 5.77}, "lattice_constants_A": {"r²SCAN+rVV10": [5.135, 5.062, 5.059], "r²SCAN": [5.171, 5.094, 5.072], "PBEsol": [5.122, 5.055, 5.052], "LDA": [5.059, 5.013, 5.01], "HSE06": [5.142, 5.066, 5.063]}, "share_of_Hf_and_Zr_with_eight_bonds_of_those_that_vacancies_allow": {"r²SCAN+rVV10": 1.0, "r²SCAN": 0.67, "PBEsol": 1.0, "LDA": 1.0, "HSE06": 1.0}, "what_explains_them_in_r²SCAN+rVV10": {"volume_per_cation_site_A3": 32.87, "density_g_per_cm3": 7.811, "by_element": {"Sc": {"coordination": 6.3, "bond_A": 2.146, "bader_charge_e": 2.12, "mean_born_charge_e": 3.91, "shift_against_O_pm_per_MV_per_cm": 1.15}, "Hf": {"coordination": 6.9, "bond_A": 2.146, "bader_charge_e": 2.74, "mean_born_charge_e": 5.28, "shift_against_O_pm_per_MV_per_cm": 1.88}, "Zr": {"coordination": 6.8, "bond_A": 2.159, "bader_charge_e": 2.69, "mean_born_charge_e": 5.37, "shift_against_O_pm_per_MV_per_cm": 1.74}, "O": {"coordination": 3.5, "bond_A": 2.152, "bader_charge_e": -1.36, "mean_born_charge_e": -2.66}}, "largest_shear_stress_that_the_held_shape_leaves_GPa": 0.3, "anions'_mean_tetragonal_shift_along_a_b_c_A": [0.21, 0.0, 0.02], "vacancies'_and_guest_anions'_sites": [{"what": "anion vacancy", "bonded_sites": ["Hf", "Hf", "Sc", "Zr"], "nearest_dopant_A": 2.1, "nearest_vacancy_A": 5.7}, {"what": "anion vacancy", "bonded_sites": ["Hf", "Sc", "Sc", "Zr"], "nearest_dopant_A": 2.1, "nearest_vacancy_A": 5.7}], "effective_polar_frequency_per_cm": 217, "ions'_part_of_the_permittivity_33": {"linear": 44.0, "between fields of ±1 MV/cm": 44.0}}}, "monoclinic (P2₁/c)": {"mean_static_permittivity": {"r²SCAN+rVV10": 17.8, "r²SCAN": 18.2, "PBEsol": 18.8, "LDA": 17.8, "HSE06": 17.6}, "static_permittivity's_principal_values": {"r²SCAN+rVV10": [15.3, 18.7, 19.5], "r²SCAN": [15.7, 19.1, 19.9], "PBEsol": [16.1, 19.6, 20.6], "LDA": [15.2, 18.6, 19.5], "HSE06": [15.3, 18.3, 19.1]}, "mean_optical_permittivity": {"r²SCAN+rVV10": 4.63, "r²SCAN": 4.6, "PBEsol": 5.02, "LDA": 5.03, "HSE06": 4.29}, "Hill_bulk_and_shear_moduli_GPa": {"r²SCAN+rVV10": [187, 91]}, "gap_eV": {"r²SCAN+rVV10": 3.87, "r²SCAN": 3.92, "PBEsol": 3.47, "LDA": 3.43, "HSE06": 5.05}, "lattice_constants_A": {"r²SCAN+rVV10": [5.279, 5.131, 5.181], "r²SCAN": [5.305, 5.15, 5.183], "PBEsol": [5.279, 5.129, 5.172], "LDA": [5.226, 5.084, 5.137], "HSE06": [5.304, 5.153, 5.169]}, "what_explains_them_in_r²SCAN+rVV10": {"angles_deg": [90.0, 90.0, 99.3], "volume_per_cation_site_A3": 34.62, "density_g_per_cm3": 7.416, "by_element": {"Sc": {"coordination": 6.2, "bond_A": 2.122, "bader_charge_e": 2.11, "mean_born_charge_e": 3.88, "shift_against_O_pm_per_MV_per_cm": 0.53}, "Hf": {"coordination": 6.5, "bond_A": 2.118, "bader_charge_e": 2.71, "mean_born_charge_e": 5.12, "shift_against_O_pm_per_MV_per_cm": 0.52}, "Zr": {"coordination": 6.6, "bond_A": 2.135, "bader_charge_e": 2.68, "mean_born_charge_e": 5.18, "shift_against_O_pm_per_MV_per_cm": 0.53}, "O": {"coordination": 3.4, "bond_A": 2.127, "bader_charge_e": -1.35, "mean_born_charge_e": -2.58}}, "largest_shear_stress_that_the_held_shape_leaves_GPa": 1.2, "vacancies'_and_guest_anions'_sites": [{"what": "anion vacancy", "bonded_sites": ["Hf", "Sc", "Zr"], "nearest_dopant_A": 2.0, "nearest_vacancy_A": 3.9}, {"what": "anion vacancy", "bonded_sites": ["Hf", "Hf", "Sc"], "nearest_dopant_A": 2.1, "nearest_vacancy_A": 3.9}], "effective_polar_frequency_per_cm": 349, "ions'_part_of_the_permittivity_33": {"linear": 13.9, "between fields of ±1 MV/cm": 13.9}}}}, "changes": {"from": "Hf0.5Zr0.5O2, stress-free", "the polar phase's mean static permittivity": {"r²SCAN+rVV10": 5.9, "r²SCAN": 3.5, "PBEsol": 4.9, "LDA": 5.4, "HSE06": 2.7, "methods_agree_on_the_sign": "yes"}, "the polar phase's e33, in C/m²": {"r²SCAN+rVV10": 1.47, "r²SCAN": 0.95, "PBEsol": 1.1, "LDA": 1.49, "HSE06": 0.89, "methods_agree_on_the_sign": "yes"}, "the polar phase's d33 with its plane clamped, in pm/V": {"r²SCAN+rVV10": 4.05, "r²SCAN": 2.5, "PBEsol": 3.11, "LDA": 3.9, "HSE06": 2.23, "methods_agree_on_the_sign": "yes"}, "the tetragonal phase's mean static permittivity": {"r²SCAN+rVV10": -19.2, "r²SCAN": -44.7, "PBEsol": -19.4, "LDA": -10.4, "HSE06": -15.1, "methods_agree_on_the_sign": "yes"}, "the monoclinic phase's mean static permittivity": {"r²SCAN+rVV10": -0.7, "r²SCAN": -0.6, "PBEsol": -0.6, "LDA": -0.7, "HSE06": -0.5, "methods_agree_on_the_sign": "yes"}}, "r²SCAN+rVV10_structure_of_the_polar_phase": {"cell_A": [[10.431, 0.0, 0.0], [0.0, 10.088, 0.0], [0.0, 0.0, 10.166]], "fractional_positions": {"Sc": "0.9803 0.9957 0.0005; 0.7721 0.4819 0.7307; 0.4877 0.4892 0.5041; 0.5114 0.2697 0.2697", "Hf": "0.9836 0.9900 0.5055; 0.0174 0.7628 0.2545; 0.9874 0.4937 0.4961; 0.0169 0.2600 0.7523; 0.7343 0.7553 0.5012; 0.7358 0.2580 0.4995; 0.4897 0.7475 0.7257; 0.5131 0.7553 0.2491; 0.4884 0.4840 0.0077; 0.5148 0.2611 0.7533; 0.2715 0.9945 0.2460; 0.2307 0.7580 0.0034; 0.2335 0.7598 0.4989; 0.2352 0.2583 0.0074", "Zr": "0.0113 0.7581 0.7545; 0.9862 0.4986 0.9990; 0.0168 0.2545 0.2488; 0.7566 0.9913 0.7505; 0.7657 0.9946 0.2581; 0.7431 0.7636 0.0143; 0.7636 0.4888 0.2523; 0.7560 0.2621 0.9914; 0.4826 0.9741 0.9744; 0.4865 0.9990 0.4946; 0.2541 0.9978 0.7455; 0.2697 0.4900 0.7561; 0.2684 0.4918 0.2533; 0.2356 0.2609 0.5011", "O": "0.8549 0.8679 0.8792; 0.8788 0.8558 0.6302; 0.8687 0.8550 0.3812; 0.8819 0.8564 0.1314; 0.9010 0.6115 0.8334; 0.8269 0.5918 0.5665; 0.9332 0.5910 0.3196; 0.8144 0.5890 0.0747; 0.8733 0.3632 0.8686; 0.8890 0.3555 0.6204; 0.8663 0.3539 0.3724; 0.8925 0.3626 0.1214; 0.9104 0.1098 0.8327; 0.8184 0.0910 0.5808; 0.9317 0.0927 0.3348; 0.8171 0.1038 0.0938; 0.6084 0.8351 0.8670; 0.6276 0.8876 0.6231; 0.6144 0.8872 0.3731; 0.6316 0.9072 0.1164; 0.5913 0.6397 0.5981; 0.6835 0.6599 0.3241; 0.5765 0.6482 0.0806; 0.6221 0.3915 0.8760; 0.6376 0.3776 0.6294; 0.6210 0.3985 0.3808; 0.6362 0.3615 0.1245; 0.6483 0.1223 0.8791; 0.5758 0.1482 0.5926; 0.6734 0.1520 0.3359; 0.3546 0.8549 0.8666; 0.3779 0.8644 0.6142; 0.3639 0.8563 0.3669; 0.3867 0.8508 0.1149; 0.4418 0.5883 0.8352; 0.3351 0.6124 0.5979; 0.4315 0.5971 0.3303; 0.3205 0.5911 0.0742; 0.3700 0.3516 0.8817; 0.3846 0.3557 0.6327; 0.3661 0.3623 0.3835; 0.3866 0.3546 0.1315; 0.4255 0.0850 0.8106; 0.3168 0.0939 0.5682; 0.4326 0.0939 0.3225; 0.3445 0.0954 0.0682; 0.1080 0.8937 0.8754; 0.1297 0.8906 0.6237; 0.1170 0.8972 0.3775; 0.1391 0.8921 0.1287; 0.1730 0.6514 0.8321; 0.0732 0.6560 0.5765; 0.1801 0.6571 0.3288; 0.0661 0.6622 0.0778; 0.1182 0.3937 0.8769; 0.1367 0.3973 0.6259; 0.1156 0.3912 0.3743; 0.1378 0.3956 0.1252; 0.1785 0.1601 0.8293; 0.0704 0.1536 0.5828; 0.1851 0.1586 0.3205; 0.0769 0.1549 0.0764"}}, "notes_on_the_results": {"doubts": ["In LDA the polar cell lies 30% of the way from the pure phase to the tetragonal phase, so its piezoelectric constants can be far from an undistorted one's.", "The methods disagree widely on the polar phase's e33, in C/m²: from -0.46 to -0.05.", "In r²SCAN the tetragonal cell has distorted with the cell's own period, and only 67% of the Hf and Zr that could have eight bonds keep them. That can halve its permittivity. The other methods are in a less distorted form."]}, "run_times": ["one phase's search with PET-MAD, and its r²SCAN+rVV10 relaxations in our DFT code, 3 runs (94 atoms): 1,087 to 1,525 s each on 4 vCPUs (AMD EPYC).", "one phase's search with PET-MAD, and its r²SCAN+rVV10 relaxations in our DFT code, 3 runs (94 atoms): 1,831 to 2,812 s each on 8 vCPUs (AMD EPYC).", "r²SCAN+rVV10 relaxations and responses to fields and strains, for 3 phases, in our DFT code (94 atoms): 4,549 s on 8 vCPUs (AMD EPYC).", "the phases relaxed again in r²SCAN, in our DFT code, with steps from PET-MAD (94 atoms): 374 s on 4 vCPUs (AMD EPYC).", "r²SCAN relaxations and responses to fields and strains, for 3 phases, in our DFT code (94 atoms): 2,232 s on 8 vCPUs (AMD EPYC).", "the phases relaxed again in PBEsol, in our DFT code, with steps from PET-MAD (94 atoms): 171 s on 4 vCPUs (AMD EPYC).", "PBEsol relaxations and responses to fields and strains, for 3 phases, in our DFT code (94 atoms): 1,925 s on 8 vCPUs (AMD EPYC).", "the phases relaxed again in LDA, in our DFT code, with steps from PET-MAD (94 atoms): 173 s on 4 vCPUs (AMD EPYC).", "LDA relaxations and responses to fields and strains, for 3 phases, in our DFT code (94 atoms): 1,674 s on 8 vCPUs (AMD EPYC).", "HSE06 relaxations and responses to fields and strains, for 3 phases, in our DFT code (94 atoms): 479 s on one H100."]}